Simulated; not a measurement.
{"formula": "NaLa6OsI12", "space_group": "R-3", "property": "relaxed structure and formation energy", "method": {"name": "r²SCAN+rVV10", "program": "our DFT code", "known_error": "On compounds with a large volume per atom in our tests, it missed measured formation enthalpies by 0.06 eV per atom and volumes by 1.7% on average. Its competing phases and elements may have used one too. Put on one zero, their energies agreed within 0.13 meV per atom in nine of ten, but about one magnetic run in fifty ended in another state."}, "notes": ["A learned potential took the relaxation's first steps, and DFT finished it. No distortion of lower symmetry was looked for, except any that an order of spins or orbitals brings, so the crystal may be unstable against one.", "The values with spin–orbit coupling rest on a further run, with no atom moved and the spins started along c. All the others leave it out. In our tests on six compounds, our DFT code and VASP differed by 0.01 eV per atom on average in the coupling's effect on the formation energy.", "The hull is built from a list of measured and predicted phases of these elements, in the same method. Most of those were relaxed by a learned potential and then loosely by DFT, which in a few left the potential's cell as it was.", "In our tests the cohesive energies of 22 transition metals missed by 0.4 eV per atom on average, and a compound carries its elements' errors in proportion.", "A label such as I1 counts that element's sites, in the structure's order.", "Our list of phases has no other structure of this formula, so none was compared.", "Its gap is called direct or indirect in the zone of the magnetic cell, which is twice as large as the crystal's primitive cell and folds its bands.", "With spin–orbit coupling a gap in r²SCAN+rVV10 is usually too narrow, so it needn't be nearer the real one than the gap without.", "r²SCAN+rVV10 can choose the wrong magnetic order, or give one to a crystal that really has none."], "caution": "Some of these results are doubtful; see the notes after them.", "structure": {"cell": {"a": 16.133, "c": 11}, "sites": [["Na", "3a", 0, 0, 0], ["La", "18f", 0.0455, 0.1621, 0.3481], ["Os", "3b", 0, 0, 0.5], ["I", "18f", 0.0196, 0.5883, 0.1653], ["I", "18f", 0.0515, 0.1829, 0.8368]], "relaxed_in": "r²SCAN+rVV10", "before_relaxation": {"source": "a measured one from the Crystallography Open Database", "space_group": "R-3", "cell": {"a": 16.214, "c": 11.172}, "sites": [["Na", "3a", 0, 0, 0], ["La", "18f", 0.0444, 0.1608, 0.351], ["Os", "3b", 0, 0, 0.5], ["I", "18f", 0.0206, 0.5876, 0.164], ["I", "18f", 0.0504, 0.1813, 0.8338]]}}, "values": {"formation_energy_eV_per_atom": -1.55, "energy_above_hull_meV_per_atom": 0, "cohesive_energy_eV_per_atom": 4.18, "band_gap_eV": 0.83, "gap_is_direct": true, "least_direct_gap_eV": 0.83, "density_g_per_cm3": 5.16, "volume_Å3_per_atom": 41.33, "magnetic_order": "antiferromagnetic", "kind_of_order_is_decided_in_this_method": true, "net_moment_μB_per_formula_unit": 0.0, "formation_energy_with_spin_orbit_eV_per_atom": -1.534, "band_gap_with_spin_orbit_eV": 0.68, "dimensions_of_bonding": 3, "is_polar": false, "nearest_neighbours_Å": {"La–Os": 2.87, "Na–I": 3.19, "La–I": 3.22}, "neighbours": {"Na": "6 I at 3.19 Å [NaI₆ octahedron]", "La": "1 Os at 2.87 Å and 5 I (2 at 3.22, 2 at 3.26 and 1 at 3.39 Å)", "Os": "6 La at 2.87 Å [octahedron]", "I1": "3 La (2 at 3.26 and 1 at 3.39 Å)", "I2": "1 Na at 3.19 Å and 2 La at 3.22 Å"}, "lowest_mixture_of_other_formulas": [{"formula": "La10Os2I15", "space_group": "P-1", "share_of_atoms": 0.54, "formation_energy_eV_per_atom": -1.461, "structure_is_from": "the Materials Project"}, {"formula": "La2I5", "space_group": "P2_1/m", "share_of_atoms": 0.35, "formation_energy_eV_per_atom": -1.727, "structure_is_from": "the Materials Project"}, {"formula": "NaI", "space_group": "Fm-3m", "share_of_atoms": 0.1, "formation_energy_eV_per_atom": -1.472, "structure_is_from": "the Materials Project"}, {"formula": "Os", "share_of_atoms": 0.01}], "energy_above_that_mixture_meV_per_atom": -10}, "measured": ["Measured at an unlisted temperature: a = 16.214 Å and c = 11.172 Å (Uma and Corbett, Journal of Solid State Chemistry 161, 161, 2001; COD 1526865). The relaxed volume is 2.5% smaller. In the measured cell, the relaxed fractional coordinates put every atom within 0.05 Å of its measured place.", "Measured: volume 42.10 Å³/atom (diffraction).", "Measured: volume 42.39 Å³/atom (diffraction)."], "notes_on_the_results": {"notes": ["Through its 6 I, Na shares edges with 6 La. Through its 5 I, La shares edges with 1 Na and 1 La, and corners with 6 La (La–I–La 78 to 173°). That count leaves out Os.", "The formation energy is relative to bcc Na, double hcp La, hcp Os and solid I₂.", "The relaxed crystal is itself among the listed phases, one from the Materials Project, and the Materials Project or the COD lists a sample in its space group.", "Its band edges weren't searched for again with spin–orbit coupling, so its gap with that may be too wide.", "Where a spin is spread over several atoms, as here, the gap in r²SCAN+rVV10 was typically about half of HSE06's in our tests."]}, "run_times": {"relaxation_and_ground_state": ["Our DFT code, r²SCAN+rVV10 single point, 20 runs: from 10 s (20 atoms, 3×3×3 k-mesh, light settings) to 61 s (20 atoms, 3×3×3 k-mesh, spin-polarised, light settings) on 16 vCPUs (AMD EPYC), summing to 9.7 min.", "Our DFT code, r²SCAN+rVV10 relaxation, 3 runs (spin-polarised): from 29 s (20 atoms, 4×4×4 k-mesh, 2 steps) to 39 s (40 atoms, 32 k-points, 2 steps) on 16 vCPUs (AMD EPYC), summing to 1.8 min.", "Our DFT code, r²SCAN+rVV10 single point with band energies, 3 runs (40 atoms, spin-polarised): from 74 s (3×3×3 k-mesh, bands at 8 k-points) to 4.4 min (32 k-points, bands at 59 k-points) on 16 vCPUs (AMD EPYC), summing to 8.6 min.", "Our DFT code, r²SCAN+rVV10+SOC single point with band energies (40 atoms, 3×3×3 k-mesh, bands at 8 k-points): 82 min on 16 vCPUs (AMD EPYC).", "Together these used 27 vCPU-hours."]}}